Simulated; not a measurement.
{"material": "amorphous Fe₇₇P₂₃", "nominal_atomic_percent": {"Fe": 77.0, "P": 23.0}, "how_its_cells_were_made": "The learned potential PET-OMat-S 1.0 cooled 4 melts of about 100 atoms (starting temperature 1400 to 1600 K) at 15 to 18 K/ps, with its pressure corrected to DFT's, to 45% of their starting temperature, and then to 300 K in a few ps. VASP, in r²SCAN at one k-point, with collinear spin from a ferromagnetic start, then relaxed each glass's atoms and volume at 0 K. So fast a quench leaves more disorder than a real glass has, and the composition may really crystallise or unmix.", "cell": "Number 3 of 4. One cell's values scatter about the glass's.", "atoms_in_the_cell": {"Fe": 75, "P": 22}, "structure": {"method": "A learned potential's quench, relaxed in r²SCAN by VASP.", "cubic_cell_side_angstrom": 10.466, "positions_angstrom": {"Fe": [[9.19, 1.6, 1.61], [0.23, 1.95, 3.5], [9.6, 3.51, 10.11], [6.56, 1.54, 0.7], [5.22, 4.03, 5.69], [10.17, 3.14, 5.89], [1.68, 7.46, 1.54], [4.88, 2.7, 9.42], [3.94, 6.67, 1.84], [4.68, 5.55, 3.88], [4.3, 1.26, 3.25], [7.45, 9.4, 8.26], [8.74, 5.68, 8.86], [5.66, 10.35, 6.93], [0.15, 5.98, 10.46], [2.56, 7.16, 4.39], [7.73, 3.41, 5.32], [2.66, 4.59, 5.58], [10.13, 9.79, 7.97], [5.93, 3.21, 3.16], [8.41, 3.77, 2.54], [3.18, 3.14, 1.32], [8.84, 5.47, 4.65], [3.25, 4.54, 7.92], [7.22, 0.95, 3.06], [2.33, 2.1, 4.89], [0.6, 6.14, 5.36], [8.05, 6.65, 2.54], [0.29, 7.0, 7.87], [4.67, 6.42, 6.29], [0.08, 0.68, 5.88], [3.36, 9.26, 2.63], [0.74, 8.66, 5.9], [9.35, 7.8, 4.35], [8.54, 1.33, 9.61], [7.04, 4.18, 9.69], [2.67, 2.09, 9.06], [3.97, 0.04, 8.65], [0.38, 3.89, 1.69], [0.17, 1.84, 8.38], [8.26, 1.15, 7.14], [0.62, 8.37, 10.03], [3.64, 8.79, 6.06], [1.24, 9.94, 1.64], [6.39, 2.78, 7.47], [0.96, 1.83, 0.56], [2.13, 0.38, 7.02], [7.11, 5.38, 6.63], [0.01, 6.15, 2.73], [6.21, 1.55, 5.24], [6.15, 5.53, 1.55], [1.92, 10.24, 4.34], [4.58, 8.13, 8.29], [7.67, 7.43, 0.25], [8.67, 3.44, 7.87], [8.62, 7.54, 6.65], [0.65, 4.54, 7.97], [3.24, 8.72, 0.06], [4.3, 5.03, 10.19], [7.88, 9.89, 1.09], [5.8, 9.54, 10.07], [9.78, 10.13, 3.65], [6.78, 7.3, 4.64], [1.68, 3.96, 9.91], [5.62, 9.75, 4.17], [2.28, 6.46, 9.31], [7.95, 9.71, 5.52], [1.64, 0.0, 9.56], [9.69, 8.41, 1.68], [5.91, 8.15, 2.04], [6.66, 6.94, 8.52], [2.2, 5.03, 3.22], [4.06, 2.26, 6.96], [3.53, 0.72, 0.67], [2.17, 8.67, 8.08]], "P": [[9.42, 5.33, 6.75], [6.27, 8.18, 6.59], [4.66, 7.74, 3.96], [9.0, 7.94, 8.99], [6.35, 0.98, 8.87], [8.53, 5.29, 0.75], [5.51, 3.48, 0.97], [5.27, 7.24, 10.45], [3.76, 3.51, 3.74], [0.89, 8.41, 3.43], [6.82, 5.1, 3.92], [2.38, 6.65, 6.84], [1.79, 2.8, 7.0], [5.44, 10.34, 1.78], [8.69, 1.44, 4.81], [2.15, 1.3, 2.51], [0.17, 4.21, 3.94], [7.73, 8.94, 3.21], [5.44, 4.81, 8.08], [10.01, 10.37, 0.14], [4.02, 0.51, 5.43], [2.24, 5.36, 1.03]]}}, "density": {"method": "The volume that VASP's r²SCAN gave after the learned potential's quench.", "known_error": "Against 31 measured amorphous metals it was 3% high on average, and its root-mean-square error in a change was 9%.", "g_per_cm3": 7.05}}